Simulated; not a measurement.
{"property": "capture of carriers at a defect's level", "host": "silicon", "formula": "Si", "space_group": "Fd-3m", "defect": "As on a site of Si next to Zn on a site of Si", "symbol": "As_Si–Zn_Si", "level": "(0/-1)", "series": ["Capture at the levels of As_Si–Zn_Si in silicon", "Capture at the (0/-1) level of As_Si in silicon, alone and with a neighbouring defect", "Capture at the (0/-1) level of Zn_Si in silicon, alone and with a neighbouring defect"], "method": "Every value is calculated by DFT, and not measured, in our plane-wave PAW DFT code. Each is under its method's name: the screened hybrid HSE06; DD-r²SCAN, which is r²SCAN with a share of 1/ε∞ = 0.089 of unscreened exact exchange; the middle-range hybrid HISS; or plain r²SCAN, whose gap is too narrow. The cell has 216 sites, on r²SCAN's lattice, with a shifted 2×2×2 k-mesh and smooth cutoffs centred on 300 eV (HSE06 and HISS) and 390 eV (DD-r²SCAN and r²SCAN). Each charge's start came from a search of many sites, shapes and spins in r²SCAN and HSE06, on an earlier build. HSE06 relaxed those starts. To find two states that a downhill path joins, one charge's structure is then given the other charge and relaxed. Each method relaxed both states at those spins, and followed each along the line through the minima, with closed shells kept unpolarised. Lower electronic states were searched for at both minima's structures, and not at the other points. The points take a looser SCF tolerance than the default, which moved a test's energy by under 0.2 meV. Where the carrier leaves its orbital on the defect, the difference of the two curves is extended as a straight line. Levels have Kumagai and Oba's correction (Phys. Rev. B 89, 195205), and count from that method's own band edges. Cross-sections follow Alkauskas, Yan and Van de Walle (Phys. Rev. B 90, 075202), on each method's anharmonic curves. All take HSE06's electron–phonon coupling with the bands within 26 meV of the edge, uncorrected for the cell's charge, and a point charge's Sommerfeld factor at HSE06's harmonic mean mass. That analysis is by our own code. There is no spin–orbit coupling, dispersion term, vibrational entropy or narrowing of the gap by vibrations.", "lab_check": {"result": "This kind missed most of the marks that were set before it was compared with measurements. Only its levels passed. The figures are HSE06's, mostly for Si, Ge and GaN, and no gate oxide or silicon nitride was checked.", "levels": "Passed in HSE06 and DD-r²SCAN, and missed in the other two. 55 of 57 were found, and missed by 0.13 eV on average (10% of the gap), and by up to 0.67. DD-r²SCAN's missed by 0.13, HISS's by 0.18 and r²SCAN's by 0.28. Differences within a host missed by 0.14 eV, which is 90% of their mean size, though those over 0.2 eV had the right sign in 93% of pairs. The only three in oxides (Ga₂O₃ and ZnO) were all about 0.4 eV too shallow (34 to 71% of their depth). HSE06's gaps of GaN and AlN are 8% too narrow, and the other hybrids' 5 to 16% too wide. Oxides' gaps may be further off.", "relaxation_energies": "Missed. 20 were too large by 0.17 eV on average (53% of the measured mean), as an offset and not a factor, and the other hybrids' were larger still. In GaN about 0.07 eV of that comes from how the measured ones are defined. Changes within a host were good to 28%, and those over 0.1 eV had the right sign in 96% of pairs. Ten phonon energies were 37% too low, largely as they leave out the ions beyond the cell.", "light": "Missed. All 16 energies were too low, by 0.45 eV on average (17%; DD-r²SCAN's missed by 12% and HISS's by 11%) and by up to 1.3 in ZnO, though changes over 0.2 eV within a host all had the right sign. Ten widths in GaN were within 11% on average, but their order was unreliable.", "cross_sections": "Missed badly. 30 of 44 got a value. The 16 that release under three times their relaxation energy were off by a median factor of 10, and by up to 10⁵. The other 14 were off by a median factor of about 6,000, and by up to 10¹⁰ or more, nearly all too low, as were all 7 at attractive centres.", "barriers": "Missed. The cross-sections' own had a value for only 11, which missed by 0.02 eV on average, or as much as their size. Of the 16 classical barriers on the curves, 8 were under 0.1 eV, and the rest were 0.12 to 2.3 eV. So a high barrier or a small cross-section here doesn't show that the real capture is slow."}, "known_error": "A random sample, of 69 levels of 25 defects, was repeated in HSE06 in a cell about twice as large, at one k-point. In gaps over 2 eV the levels moved by 0.3% of the gap on average, the relaxation energies by 1.5% of their mean and the barriers by 5% of theirs. In narrower gaps those were 1.3%, 7% and 27%, the last mostly in a few cases. Cross-sections typically moved under twofold, but at worst by over 10⁵ (in Ge). By the later, fuller set of those repeats, about one in nine distances between the minima, and one in seven Huang–Rhys factors, moved by 10% or more. Searching 26 crossings in all coordinates changed their barriers by about 20% of their mean, and lowered 5 by over 0.1 eV. In a small cell, VASP's HSE06 repeated 172 sums of the two relaxation energies to 0.3% of their mean in the wider gaps, and to 0.5% in the narrower. In one more it ended in another electronic state, and was 55% higher. A barrier that rests on an extended curve is rough. Searching 61 defects again, with three times the random moves, found a lower state at 7 of their 183 stable charges (4%).", "definitions": "Q is the mass-weighted distance along the straight line from the higher charge's minimum (x = 0) to the lower's (x = 1). A charge's relaxation energy is its energy at the other's structure above its own minimum. Its phonon energy is from the cell's curvature along Q about that minimum, and its Huang–Rhys factor counts the phonons in its relaxation. A barrier on the curves is the least classical energy at which the two states meet, with the carrier at its band's edge. Tunnelling or a crossing off the line can make a real activation energy far lower, and a repulsive centre's field adds to it. Marcus's is (released − λ)²/4λ, for the mean relaxation energy λ, where the two are within twofold. A capture is inverted if it releases more than the final charge's relaxation energy. Light's energies are vertical ones, between the level and that band's edge. They're given where they lie in the gap and both charges keep the carrier on the defect, and don't show that it glows. A width is at half height, for a Gaussian. It takes one vibration along the line for all those in the cell, and so is narrower than they would give wherever soft and stiff ones both take part. A cross-section is for direct capture by many phonons alone, into one final structure, and is the coefficient over √(3kT/m), with the density-of-states mass. It leaves out capture through excited or hydrogen-like states, other vibrations, Auger capture and light, so a real one can be far larger. The carrier is taken to be in its band, though many oxides trap holes by themselves. A host's atom between the sites, with an empty site beside it, has sometimes just swung aside by about 1 Å, with its bonds whole. A small v is a vacancy.", "notes_with_values_in_HSE06_unless_they_name_another_method": ["Some of these results are doubtful; see the notes after them."], "band_gap_eV": {"HSE06": 1.14, "DD-r²SCAN": 1.15, "HISS": 1.42, "r²SCAN": 0.77}, "level_above_valence_band_eV": {"HSE06": 0.32, "DD-r²SCAN": 0.32, "HISS": 0.47, "r²SCAN": 0.18}, "distance_between_the_minima_u½Å": {"HSE06": 1.36, "DD-r²SCAN": 1.26, "HISS": 1.49, "r²SCAN": 0.64}, "longest_move_of_an_atom_Å": {"HSE06": 0.08, "DD-r²SCAN": 0.07, "HISS": 0.1, "r²SCAN": 0.03}, "states": [{"charge": 0, "net_spin_μB": 1, "structure_in_HSE06": "One As lies on a 4-fold site of Si, with 3 Si at 2.39 to 2.40 Å and 1 Zn at 2.45 Å. One Zn lies on a 4-fold site of Si, with 3 Si at 2.35 to 2.48 Å and 1 As at 2.45 Å. Those two atoms are 2.45 Å apart.", "relaxation_energy_eV": {"HSE06": 0.1, "DD-r²SCAN": 0.08, "HISS": 0.16, "r²SCAN": 0.03}, "phonon_energy_meV": {"HSE06": 23, "DD-r²SCAN": 23, "HISS": 24, "r²SCAN": 26}, "Huang_Rhys_factor": {"HSE06": 4.5, "DD-r²SCAN": 3.6, "HISS": 6.7, "r²SCAN": 1.2}}, {"charge": -1, "net_spin_μB": 0, "structure_in_HSE06": "One As lies on a 4-fold site of Si, with 3 Si at 2.39 Å and 1 Zn at 2.46 Å. One Zn lies on a 4-fold site of Si, with 3 Si at 2.35 Å and 1 As at 2.46 Å. Those two atoms are 2.46 Å apart.", "relaxation_energy_eV": {"HSE06": 0.15, "DD-r²SCAN": 0.13, "HISS": 0.2, "r²SCAN": 0.04}, "phonon_energy_meV": {"HSE06": 27, "DD-r²SCAN": 27, "HISS": 29, "r²SCAN": 29}, "Huang_Rhys_factor": {"HSE06": 5.5, "DD-r²SCAN": 4.8, "HISS": 6.9, "r²SCAN": 1.4}}], "electron_capture": {"reaction": "As_Si–Zn_Si(0) + e⁻ → As_Si–Zn_Si(-1)", "centre": "neutral", "energy_released_eV": {"HSE06": 0.82, "DD-r²SCAN": 0.83, "HISS": 0.95, "r²SCAN": 0.59}, "barrier_rests_on_an_extended_curve_in": "HSE06, DD-r²SCAN, HISS and r²SCAN", "barrier_on_the_curves_eV": {"HSE06": 0.66, "DD-r²SCAN": 0.78, "HISS": 0.62, "r²SCAN": 0.84}, "Marcus's_barrier_eV": {"HSE06": 0.94, "DD-r²SCAN": 1.25, "HISS": 0.8, "r²SCAN": 2.21}, "emitted_light_eV": {"HSE06": 0.67, "DD-r²SCAN": 0.71, "HISS": 0.75, "r²SCAN": 0.55}, "its_width_at_0_K_eV": {"HSE06": 0.15, "DD-r²SCAN": 0.14, "HISS": 0.18, "r²SCAN": 0.08}, "absorbed_light_that_frees_the_carrier_eV": {"HSE06": 0.92, "DD-r²SCAN": 0.92, "HISS": 1.12, "r²SCAN": 0.63}, "doubts_on_the_cross_section": "In HSE06 the capture releases over three times its relaxation energy, where one vibration gives far too little, and other routes usually take over.", "direct_multiphonon_cross_section_at_300_K_cm²": {"HSE06": 4.1e-23, "DD-r²SCAN": 3e-24, "HISS": 6.3e-23, "r²SCAN": 8.1e-24}, "its_range_among_the_hybrids_in_decades": 1.3, "in_HSE06": {"coupling_eV_per_u½Å": 0.0069, "coupling_taken_at": "As_Si–Zn_Si(0)", "Sommerfeld_factor_at_300_K": 1.0, "coefficient_at_300_K_cm³_per_s": 8.5e-16, "cross_section_cm²": {"150 K": "under 1e-24", "450 K": 2.1e-21}, "its_activation_energy_near_300_K_eV": 0.25}}, "hole_capture": {"reaction": "As_Si–Zn_Si(-1) + h⁺ → As_Si–Zn_Si(0)", "centre": "attractive", "energy_released_eV": {"HSE06": 0.32, "DD-r²SCAN": 0.32, "HISS": 0.47, "r²SCAN": 0.18}, "barrier_rests_on_an_extended_curve_in": "HSE06, DD-r²SCAN, HISS and r²SCAN", "barrier_on_the_curves_eV": {"HSE06": "0.1 to 0.4, by where the extension begins", "DD-r²SCAN": "0.2 to 0.6, by where the extension begins", "HISS": 0.21, "r²SCAN": 0.27}, "Marcus's_barrier_eV": {"HSE06": 0.07, "DD-r²SCAN": 0.1, "HISS": 0.11, "r²SCAN": 0.15}, "emitted_light_eV": {"HSE06": 0.22, "DD-r²SCAN": 0.23, "HISS": 0.3, "r²SCAN": 0.15}, "its_width_at_0_K_eV": {"DD-r²SCAN": 0.06, "HISS": 0.14, "r²SCAN": 0.06}, "absorbed_light_that_frees_the_carrier_eV": {"HSE06": 0.47, "DD-r²SCAN": 0.44, "HISS": 0.67, "r²SCAN": 0.22}, "doubts_on_the_cross_section": "An attractive centre often captures much faster through its hydrogen-like states.", "direct_multiphonon_cross_section_at_300_K_cm²": {"HISS": 4.4e-15, "r²SCAN": 5.7e-15}, "in_HSE06": {"coupling_eV_per_u½Å": 0.044, "coupling_taken_at": "As_Si–Zn_Si(0)", "Sommerfeld_factor_at_300_K": 6.9}}, "agreement_between_methods": {"the_level_lies": {"in the gap's lower half": "HSE06, DD-r²SCAN, HISS and r²SCAN"}, "the_lower_barrier_on_the_curves_is": {"the hole's": "HISS and r²SCAN"}, "the_electron's_capture_is": {"inverted": "HSE06, DD-r²SCAN, HISS and r²SCAN"}, "the_hole's_capture_is": {"inverted": "HSE06, DD-r²SCAN, HISS and r²SCAN"}, "range_of_λ_among_the_hybrids_as_percent_of_its_mean": 57}, "atoms_in_HSE06": {"orbital_that_takes_the_carrier": "By Löwdin's projections at x = 0.5 and one k-point, which can make like atoms differ, it has 32% on Si6 (mostly p) and 9% on Si1 (mostly p), and 16% on the half of the atoms that is furthest from the defect.", "bonds_and_near_distances_that_change_most_Å_from_0_to_-1": ["Si6–Zn1 2.485 → 2.348", "Si2–Si7 2.359 → 2.334", "Si13–Si10 2.369 → 2.344", "Si1–Si8 2.358 → 2.334", "Si14–Si11 2.368 → 2.344", "Si9–Si12 2.362 → 2.346"], "columns": "atom | place at x = 0, in Å from the defect's middle | move to x = 1, in Å | moments at x = 0 and 1, in μB", "nearest_atoms": ["As1 | -0.74 0.69 0.69 | 0.03 -0.01 -0.01 | 0.01 0.00", "Zn1 | 0.74 -0.69 -0.69 | -0.04 -0.05 -0.05 | 0.14 0.00", "Si1 | 2.00 0.69 -2.12 | 0.02 0.00 0.07 | 0.05 0.00", "Si2 | 2.00 -2.12 0.69 | 0.02 0.07 0.00 | 0.05 0.00", "Si3 | -2.11 -0.68 2.08 | 0.01 0.00 -0.02 | 0.00 0.00", "Si4 | -2.11 2.08 -0.68 | 0.01 -0.02 0.00 | 0.00 0.00", "Si5 | 0.64 2.07 2.08 | 0.00 -0.01 -0.01 | 0.01 0.00", "Si6 | -0.73 -2.11 -2.10 | 0.00 0.05 0.05 | 0.24 0.00", "Si7 | 3.35 -0.72 2.02 | 0.03 0.00 0.02 | 0.03 0.00", "Si8 | 3.36 2.02 -0.72 | 0.03 0.02 0.00 | 0.03 0.00", "Si9 | 0.67 -3.42 -3.42 | -0.06 0.01 0.01 | 0.02 0.00", "Si10 | -2.06 -0.68 -3.41 | -0.02 -0.05 -0.01 | 0.04 0.00", "Si11 | -2.06 -3.41 -0.67 | -0.02 -0.01 -0.05 | 0.03 0.00", "Si12 | -0.70 -4.78 -4.78 | 0.00 0.00 0.00 | 0.03 0.00", "Si13 | -3.43 -2.04 -4.77 | -0.02 0.00 -0.02 | 0.03 0.00", "Si14 | -3.43 -4.77 -2.04 | -0.02 -0.01 0.00 | 0.03 0.00"]}, "curves_in_HSE06": {"columns": "x | Q in u½Å | the cell's energy in eV above its own minimum, of As_Si–Zn_Si(0) | of As_Si–Zn_Si(-1). Brackets mark a point that the curve leaves out, as one charge's electrons are changing their state there or before it, and a dash one that wasn't obtained.", "points": ["-4.90 | -6.68 | 2.573 | (3.712)", "-3.53 | -4.81 | 1.386 | (2.428)", "-2.27 | -3.10 | 0.591 | 1.378", "-1.09 | -1.48 | 0.138 | 0.601", "0.00 | 0.00 | 0.000 | 0.148", "0.25 | 0.34 | 0.007 | 0.085", "0.50 | 0.68 | 0.029 | 0.038", "0.75 | 1.02 | 0.066 | 0.010", "1.00 | 1.36 | (0.105) | 0.000", "1.95 | 2.66 | (0.265) | 0.155", "2.85 | 3.88 | – | 0.629", "3.68 | 5.01 | – | 1.432", "4.50 | 6.13 | – | 2.638"]}, "host_crystal": {"primitive_cell_Å": ["0.0000 2.7221 -2.7221", "-2.7221 -2.7221 0.0000", "0.0000 2.7221 2.7221"], "supercell_matrix": [[-3, -6, -3], [-3, 0, 3], [-3, 0, -3]], "nearest_image_Å": 16.3, "means_over_directions_in_HSE06": {"optical_permittivity": 11.22, "static_permittivity": 11.2}, "masses_of_one_band_and_valley_in_HSE06": {"electron": {"density_of_states": 0.32, "harmonic_mean": 0.26}, "hole": {"density_of_states": 0.57, "harmonic_mean": 0.22}}}, "notes_on_the_results": {"notes_with_values_in_HSE06_unless_they_name_another_method": ["In HSE06 the range of the hole's barrier includes an extension from a point at which two orbitals seem to mix, which tends to be too high.", "In HSE06 the curves leave out one or more points at or between the minima, from where the energy or slope breaks from their trend, so barriers beyond that are less sure.", "In r²SCAN As_Si–Zn_Si(0) has a partly filled level, so its values are less sure.", "In r²SCAN part of the carrier's orbital lies far from the defect's middle, so its values may depend on the cell's size."]}, "run_times": ["HSE06 relaxation and search for lower electronic states in our DFT code, 3 runs (216 atoms): 29 to 58 s each on one H100.", "HSE06 in our DFT code: both charges' relaxations, the points of both curves, and the searches for lower electronic states (216 atoms): 297 s on one H100.", "HSE06 relaxation of the perfect supercell, and band edges in the primitive cell, in our DFT code (216 atoms): 23 s on one H200.", "HSE06 electron–phonon couplings with the band edges in our DFT code (216 atoms): 232 s on one H100.", "DD-r²SCAN in our DFT code: both charges' relaxations, the points of both curves, and the searches for lower electronic states (216 atoms): 542 s on one H100.", "DD-r²SCAN relaxation of the perfect supercell, and band edges in the primitive cell, in our DFT code (216 atoms): 20 s on one H200.", "HISS in our DFT code: both charges' relaxations, the points of both curves, and the searches for lower electronic states (216 atoms): 356 s on one H100.", "HISS relaxation of the perfect supercell, and band edges in the primitive cell, in our DFT code (216 atoms): 29 s on one H100.", "r²SCAN in our DFT code: both charges' relaxations, the points of both curves, and the searches for lower electronic states (216 atoms): 3,150 s on 32 vCPUs (Intel Xeon 6975P-C).", "r²SCAN relaxation of the perfect supercell, and band edges in the primitive cell, in our DFT code (216 atoms): 44 s on 32 vCPUs (AMD EPYC)."]}